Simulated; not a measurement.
{"formula": "Cd(IO3)2", "space_group": "P2_12_12_1", "property": "relaxed structure and formation energy", "method": {"name": "r²SCAN+rVV10", "program": "our DFT code", "known_error": "On layered crystals in our tests, it missed measured formation enthalpies by 0.08 eV per atom and volumes by 1.9% on average. Its competing phases and elements may have used any of our builds. Put on one zero, their energies agreed within 0.13 meV per atom in nine of ten, but about one magnetic run in fifty ended in another state."}, "notes": ["A learned potential took the relaxation's first steps, and DFT finished it. No distortion of lower symmetry was looked for, except any that an order of spins or orbitals brings, so the crystal may be unstable against one.", "The values with spin–orbit coupling rest on a further run, with no atom moved. All the others leave it out. In our tests on six compounds, our DFT code and VASP differed by 0.01 eV per atom on average in the coupling's effect on the formation energy.", "The hull is built from a list of measured and predicted phases of these elements, in the same method. Most of those were relaxed by a learned potential and then loosely by DFT, which in a few left the potential's cell as it was.", "A label such as I1 counts that element's sites, in the structure's order.", "The formation energy is relative to hcp Cd, solid I₂ and O₂ molecules.", "A real form can lie above another if it is made at high pressure or temperature. DFT can also misrank two forms, as r²SCAN puts rutile above anatase, and hcp Co above bcc.", "The gap in r²SCAN+rVV10 is typically 20 to 30% too narrow, by our tests."], "values": {"formation_energy_eV_per_atom": -0.648, "energy_above_hull_meV_per_atom": 6, "cohesive_energy_eV_per_atom": 3.02, "band_gap_eV": 3.73, "gap_is_direct": false, "least_direct_gap_eV": 3.83, "density_g_per_cm3": 5.51, "volume_Å3_per_atom": 15.47, "magnetic_order": "none", "formation_energy_with_spin_orbit_eV_per_atom": -0.633, "band_gap_with_spin_orbit_eV": 3.66, "least_direct_gap_with_spin_orbit_eV": 3.76, "dimensions_of_bonding": 2, "is_polar": false, "nearest_neighbours_Å": {"I–O": 1.82, "Cd–O": 2.27}, "neighbours": {"Cd": "7 O at 2.27 to 2.49 Å", "I1": "5 O (3 at 1.84 to 1.85 and 2 at 2.49 to 2.55 Å) [IO₃ trigonal pyramid]", "I2": "3 O (1 at 1.82, 1 at 1.83 and 1 at 1.85 Å) [IO₃ trigonal pyramid]", "O1, O2, O4 and O6": "1 I at 1.82 to 1.85 Å and 1 Cd at 2.27 to 2.49 Å (I–O–Cd 97 to 123°)", "O3": "1 I at 1.84 Å and 2 Cd at 2.32 and 2.38 Å", "O5": "2 I at 1.85 and 2.49 Å and 1 Cd at 2.32 Å"}, "lowest_mixture_of_other_formulas": [{"formula": "CdIO4", "space_group": "P-1", "share_of_atoms": 0.667, "formation_energy_eV_per_atom": -0.724, "structure_is_from": "Alexandria"}, {"formula": "I2O5", "space_group": "P2_1/c", "share_of_atoms": 0.311, "formation_energy_eV_per_atom": -0.289, "structure_is_from": "the Materials Project"}, {"formula": "I2", "share_of_atoms": 0.022}], "energy_above_that_mixture_meV_per_atom": -75}, "measured": ["Measured at an unlisted temperature: a = 5.582 Å, b = 5.856 Å and c = 17.470 Å (Bach and Küppers, Acta Crystallographica B 34, 263, 1978; COD 2106238). The relaxed volume is 2.5% smaller. In the measured cell, the relaxed fractional coordinates put every atom within 0.07 Å of its measured place.", "The measured highest infrared-active phonon that isn't an LO mode is 813 cm⁻¹, at 35 K, by infrared absorption, on a powder (Azeroual et al., Journal of Materials Chemistry C, 2022).", "Measured on Cd(IO3)2 (phase not stated): density 6.43 g/cm³ (298 K).", "Measured on Cd(IO3)2 (phase not stated): density 6.48 g/cm³ (298 K).", "Measured: volume 15.86 Å³/atom (diffraction)."], "structure": {"cell": {"a": 5.534, "b": 5.833, "c": 17.258}, "sites": [["Cd", "4a", 0.2071, 0.1744, 0.0936], ["I", "4a", 0.0367, 0.86, 0.9226], ["I", "4a", 0.2492, 0.7239, 0.2896], ["O", "4a", 0.0176, 0.0411, 0.2095], ["O", "4a", 0.0431, 0.4749, 0.837], ["O", "4a", 0.0449, 0.6039, 0.5156], ["O", "4a", 0.108, 0.4936, 0.6627], ["O", "4a", 0.1388, 0.8786, 0.3759], ["O", "4a", 0.2237, 0.1852, 0.5478]], "relaxed_in": "r²SCAN+rVV10", "before_relaxation": {"source": "a measured one from the Crystallography Open Database", "space_group": "P2_12_12_1", "cell": {"a": 5.582, "b": 5.856, "c": 17.47}, "sites": [["Cd", "4a", 0.2071, 0.1719, 0.0935], ["I", "4a", 0.0292, 0.863, 0.9225], ["I", "4a", 0.2456, 0.7142, 0.2913], ["O", "4a", 0.0185, 0.0327, 0.2081], ["O", "4a", 0.0417, 0.4797, 0.835], ["O", "4a", 0.0456, 0.6023, 0.5148], ["O", "4a", 0.107, 0.4943, 0.6613], ["O", "4a", 0.1355, 0.8694, 0.3751], ["O", "4a", 0.2196, 0.1831, 0.5482]]}}, "notes_on_the_results": {"notes": ["Through its 7 O, Cd shares edges with 3 I, and corners with 2 Cd and 3 I. Through its 5 O, I1 shares edges with 2 Cd, and corners with 2 Cd and 3 I (I–O–I 109 to 135°). Through its 3 O, I2 shares an edge with 1 Cd, and corners with 1 Cd and 1 I (I–O–I 109°).", "The strongest bonds, judged by their lengths, form layers, and the shortest contact between those is I–O at 2.64 Å.", "The crystal lies 6 meV per atom above another structure of this formula, one from the Materials Project in space group Pca2_1. That structure has a formation energy of −0.654 eV per atom and 14.7 Å³ per atom, and is listed with 72 atoms in its primitive cell. On its own mesh of k-points, that structure's gap is 3.7 eV in r²SCAN+rVV10. The Materials Project or the COD lists a sample in that space group.", "The relaxed crystal is itself among the listed phases, one from the Materials Project, and the Materials Project or the COD lists a sample in its space group.", "No moments survive from a start with parallel spins.", "The band gap is indirect, from a point near k = (0.2, 0.3, 0) to Γ. The least direct gap lies at Γ. Here k is in the reciprocal axes of the conventional cell."]}, "run_times": {"relaxation_and_ground_state": ["The learned potential PET-MAD, first guess at the structure, which DFT may not use (36 atoms): 19 s on 4 vCPUs (Intel Xeon).", "Our DFT code, r²SCAN+rVV10 single point (36 atoms, 18 k-points, spin-polarised): 21 s on 16 vCPUs (AMD EPYC).", "Our DFT code, r²SCAN+rVV10 single point (36 atoms, 12 k-points): 28 s on 4 vCPUs (AMD EPYC).", "Our DFT code, r²SCAN+rVV10 relaxation, 2 runs (36 atoms): 26 s (80 k-points, 2 steps) and 34 s (18 k-points, 8 steps) on 16 vCPUs (AMD EPYC).", "Our DFT code, r²SCAN+rVV10 single point with band energies, 4 runs (36 atoms, 18 k-points): from 14 s (bands at 25 k-points) to 36 s (bands at 49 k-points) on 16 vCPUs (AMD EPYC), summing to 86 s.", "Our DFT code, r²SCAN+rVV10+SOC single point with band energies (36 atoms, 12 k-points, bands at 15 k-points): 60 s on 16 vCPUs (AMD EPYC).", "Together these used 64 vCPU-minutes."]}}